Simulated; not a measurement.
{"formula": "CuInSe2", "space_group": "I-42d", "property": "sound speeds, the Debye temperature, and rough estimates of the thermal conductivity", "method": {"name": "Christoffel's equation for sound, starting from the crystal as relaxed in SCAN", "program": "VASP 6.6.1", "run_in": "SCAN", "by_quantity": ["Debye temperature, longitudinal speed of sound, transverse speed of sound: SCAN, from the elastic constants"], "in_general": "The elastic constants, from strained cells in the ground state's own method, give the speeds and the Debye temperature. Cahill's model gives the conductivity of a glass, and Slack's formula a rough one for the crystal, with no scattering calculated and the anharmonicity guessed from Poisson's ratio. In our test on 51 measured crystals, with r²SCAN's elastic constants, Slack's was typically off by a factor of 2.6, either way. The ground state's own program gives the stresses. Our own scripts fit the elastic constants to them, and apply the published formulas."}, "values": {"longitudinal_sound_speed_of_a_polycrystal_in_km/s": 4.04, "shear_sound_speed_of_a_polycrystal_in_km/s": 2.04, "Debye_mean_of_the_sound_speeds_in_km/s": 2.26, "highest_sound_speed_in_any_direction_in_km/s": 4.32, "lowest_sound_speed_in_any_direction_in_km/s": 1.57, "acoustic_impedance_of_a_polycrystal_in_MRayl": 23.1, "Debye_temperature_from_the_elastic_constants_in_K": 232, "least_lattice_thermal_conductivity_at_300_K_by_Cahill's_model_in_W/(m_K)": 0.51, "lattice_thermal_conductivity_at_300_K_by_Slack's_formula_in_W/(m_K)": null}, "structure": {"cell": {"a": 5.791, "c": 11.639}, "sites": [["Cu", "4a", 0, 0, 0], ["In", "4b", 0, 0, 0.5], ["Se", "8d", 0.2187, 0.25, 0.125]], "relaxed_in": "SCAN", "starting_structure": "a measured one from the Crystallography Open Database"}, "notes_on_the_results": {"notes": ["Sound, from the elastic constants by VASP's SCAN: in a polycrystal 4.04 km/s lengthwise and 2.04 in shear, from a bulk modulus of 61.8 GPa, a shear modulus of 23.9 GPa and a density of 5.72 g/cm³. Its acoustic impedance is 23.1 MRayl.", "The three waves' speeds in km/s are 3.75, 2.43 and 2.42 along a; 3.77, 2.43 and 2.43 along c. Over all directions they range from 1.57 to 4.32.", "Debye temperature: 232 K, from a mean speed of 2.26 km/s, which is over the single crystal's directions and weights the slowest waves most.", "Cahill's model gives 0.51 W/(m K) at 300 K for the conductivity that its lattice would have as a glass, which is roughly the least that it could have.", "In SCAN it is a metal, whose electrons carry and scatter heat, so Slack's estimate is left out."]}, "run_times": {"this_calculation": ["The learned potential PET-OMat, finite-difference Hessian to precondition DFT's relaxation, 4 runs (8 atoms): 10 s each on 4 vCPUs (AMD EPYC), summing to 40 s.", "VASP, SCAN relaxation in a fixed cell for the elastic constants, 4 runs (8 atoms, 12×12×12 k-mesh): from 27 min (4 steps) to 1.8 h (5 steps) on 32 vCPUs, summing to 4.5 h.", "Together these used 144 vCPU-hours."]}}